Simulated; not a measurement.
{"film": "amorphous In–Ga–Zn oxide (In:Ga:Zn = 1:3:6)", "defect": "one added H", "method": "Plane-wave PAW DFT in VASP 6.6.1, with the potentials In_d, Ga_d_GW, Zn, O and H, at 450 eV, in a periodic amorphous cell of about 72 metal atoms, made self-consistent at the one k-point (¼, ¼, ¼). Each run begins with a rough one in PBEsol, which in a charged cell gives a BRMIX warning, as it starts from neutral atoms. Every run is a single point at a structure that r²SCAN relaxed in our DFT code, in a cell that a learned potential had quenched. A defect's structure is a minimum from a search about one site. It needn't be the lowest there, nor its charge the stable one. The cell has one defect for about 100 O, and a uniform background cancels any charge. Its O are matched to the perfect film's by the least movement, which also names any vacant site, and a distance from the defect is from the nearest of that site and its H. r²SCAN and LAK are meta-GGAs, and HSE06 is a screened hybrid. A shift is a core electron's binding energy, as XPS sees it, less its element's mean in the perfect cell. An initial-state shift has no hole, and is that of the depth of r²SCAN's 1s level, for the metals too. A shift with the hole comes from the cost in total energy of taking an electron from one atom's O 1s, In 3d, Ga 2p or Zn 2p shell and out of the cell, while the valence electrons relax, without spin, and the atoms and the other core electrons are held. That cost less the 1s level's depth is set against its mean over eight O, or two atoms of that metal, drawn at random from the perfect cell, and the difference is added to the initial-state shift. A defect's cell is aligned with the perfect one on the levels of the half of the atoms that lie furthest from the defect. The atoms described are any hydroxyl's O, the nearest metal to any H on metal and, where electrons are trapped, the nearby metal or pair of metals whose spheres gain most s electrons in r²SCAN. Beside an H, those must also match the metals that hold the electrons in our DFT code. If that leaves no O or no metal, the most changed one is added, which is that within 4 Å whose 1s level the defect moves most, up or down. In, Ga and Zn count as bonded to O within 2.65, 2.35 and 2.5 Å, and to H within 2.45, 2.2 and 2.25, and H to O within 1.3.", "film's_making": "The film is modelled by 8 cubic, periodic and stoichiometric cells of 154 atoms, with no surface and no hydrogen of their own. A learned potential cooled each from a melt, at 10 K/ps from 1,900 to 700 K, at no pressure. r²SCAN relaxed the cells to zero pressure, though a cube keeps a shear stress of about 1 GPa, and aged them: it put a vacancy (neutral, and +2) or a proton at each O, or a hydride beside each metal atom, relaxed, undid that and relaxed again, and kept any form that was over 0.04 eV lower with no O–O or metal–metal bond. A wider search can still find lower ones. A sputtered or ALD film isn't made so, and its structure may differ.", "known_errors": "An initial-state shift can have the wrong sign beside a defect: in our first 450 or so defects, r²SCAN's hole added 0.4 to 1.0 eV at a hydroxyl, and took 0.3 to 1.0 eV from a metal with trapped electrons, 0.2 ± 0.1 from a hydride's metal and 0.1 ± 0.2 from an O beside a vacancy. Beside a charged defect that was alone, with no free carriers, the shifts would be roughly 0.2 eV higher for each positive charge and lower for each negative one, which can be 100% of them, and that isn't added. The few drawn atoms leave the zero of the shifts with a hole unsure by about 0.04 eV, or 8% of a shift of 0.5 eV. In five defects' cells, a cutoff of 600 eV or four k-points moved r²SCAN's shifts by at most 0.01 eV, or 2% of their mean size. Between gases, such shifts were within about 5% of those of PySCF with all electrons, though each metal had only two or three gases. No larger cell was tried, and no second code has repeated a film.", "lab_check": "Against hydroxyls' measured O 1s shifts in eight crystalline hydroxides and oxyhydroxides, r²SCAN's were 14% (0.16 eV) off on average, mostly too small, which passes our bar of 25%. LAK's and HSE06's were 12% off. In amorphous InGaZnO₄, ZnGa₂O₄ and ZnAl₂O₄, seven separations of O 1s from a metal's line, less the same in that metal's own oxide, were 92% (0.23 eV) off in r²SCAN, which misses that bar, though the sources themselves scatter by 0.1 to 0.3 eV. The shifts of metal–metal bonds in GaSe and InSe had the right sign and were 33% too small, but are too few for a test. No shift at a vacancy or a hydride was checked.", "series": "XPS shifts: added H atoms in amorphous In–Ga–Zn oxide (In:Ga:Zn = 1:3:6)", "cell": {"name": "cell 3, site 120", "atoms_with_no_defect": "In7 Ga21 Zn42 O84", "side_Å": 12.53, "film's_density_g/cm³": 5.44}, "charge": "−1", "hydrogen_is": "a hydroxyl", "atoms_within_4_Å_of_the_defect_or_described_below,_by_their_numbers_in_this_cell,_xyz_in_Å": "H 154: 0.00 0.00 0.00; O 94: -0.18 0.13 0.94; O 115: -0.83 2.17 -0.72; Zn 35: -0.10 -1.64 1.83; Ga 8: -1.26 1.83 1.12; In 5: -1.47 0.56 -2.07; Zn 37: 2.60 0.28 0.20; O 144: 2.03 0.30 -1.68; O 124: 2.21 -1.41 1.13; Zn 69: -2.32 -1.69 -0.21; O 73: 2.03 2.10 0.90; Zn 45: 0.88 2.93 -0.59; Zn 49: 1.43 -1.25 -2.71; O 99: -2.11 -1.93 1.74; O 120: -2.94 1.05 1.24; O 125: -0.31 1.88 2.86; Ga 26: 1.97 -2.98 0.22; O 75: 1.60 -2.82 -1.55; O 74: 0.32 -3.44 0.98; Ga 13: 1.55 2.07 2.68; O 92: 0.00 -0.33 -3.80; Zn 32: -2.99 -0.42 2.60; O 103: -0.04 -1.15 3.82", "about_this_form": ["Its H is bonded as at charge +1, and metals nearby trap the two further electrons. Except in Ga-rich films with no In, such forms nearly always lie over their site's form at +1 in HSE06, even with the Fermi level at the conduction edge.", "The film doesn't go back once this defect is undone, so its changes include a lasting rearrangement."], "atoms": [{"line": "O 1s of atom 94", "is": "a hydroxyl's O", "neighbours_(and_how_many_O_each_metal_has)": "Zn at 1.98 Å (5 O), Ga at 2.02 Å (5 O); H at 0.964 Å", "from_the_defect_Å": 0.96, "in_the_perfect_film": "Zn at 1.97 Å (4 O), Zn at 2.08 Å (4 O), In at 2.11 Å (5 O)", "moved_from_there_Å": 3.05, "initial-state_shift_in_r²SCAN_eV": 0.03, "of_which_the_change_from_the_perfect_film_eV": 0.47, "shift_with_the_hole_eV": {"r²SCAN": 0.55, "LAK": 0.66, "HSE06": 0.51}}, {"line": "In 3d of atom 5", "is": "a metal with a share of the trapped electrons", "neighbours": "O at 2.12, 2.19, 2.27 and 2.44 Å; nearest metal Zn at 3.04 Å", "from_the_defect_Å": 2.59, "in_the_perfect_film": "O at 2.11, 2.11, 2.12, 2.20 and 2.24 Å; nearest metal Zn at 3.13 Å", "moved_from_there_Å": 0.28, "s_electrons_gained_in_r²SCAN": 0.17, "initial-state_shift_in_r²SCAN_eV": 0.11, "of_which_the_change_from_the_perfect_film_eV": -0.09, "shift_with_the_hole_eV": {"r²SCAN": -0.52, "LAK": -0.5, "HSE06": -0.6}}], "other_atoms_within_4_Å": {"columns": "the atom (and its neighbours), its distance from the defect in Å, its initial-state shift in r²SCAN, and the change in that from the perfect film, in eV", "rows": ["O 115 (InGaZn) 2.43 -0.17 -0.39", "Zn 35 (5 O, was 4 O) 2.46 -0.05 -0.41", "Ga 8 (5 O, was 4 O) 2.49 0.08 -0.23", "Zn 37 (4 O) 2.63 -0.37 -0.21", "O 144 (GaZn2) 2.66 -0.20 -0.03", "O 124 (GaZn3) 2.85 -0.47 -0.53", "Zn 69 (3 O, was 4 O) 2.88 0.63 0.72", "O 73 (GaZn3) 3.06 0.09 0.00", "Zn 45 (4 O) 3.12 0.12 -0.01", "Zn 49 (4 O) 3.31 -0.12 0.15", "O 99 (Zn4, was Zn3) 3.35 -0.37 -0.05", "O 120 (GaZn3) 3.36 -0.13 -0.22", "O 125 (Ga3) 3.43 0.24 -0.51", "Ga 26 (4 O) 3.58 -0.44 -0.13", "O 75 (InGaZn) 3.59 -0.40 0.10", "O 74 (Ga2Zn) 3.59 0.11 0.09", "Ga 13 (4 O) 3.73 -0.24 -0.10", "O 92 (InGaZn2) 3.81 0.14 -0.16", "Zn 32 (4 O) 3.99 -0.24 0.02", "O 103 (InGaZn2) 3.99 0.70 0.04"]}, "initial-state_shifts_in_r²SCAN_of_the_cell's_83_O_other_than_a_hydroxyl's": {"mean_change_from_the_perfect_film_of_the_11_within_4_Å_eV": -0.15, "greatest_eV": {"here": 1.05, "at_the_same_sites_in_the_perfect_film": 1.12}, "number_over_+0.8_eV": {"here": 1, "at_the_same_sites_in_the_perfect_film": 1}}, "rough_addition_to_the_shifts_beside_the_defect_if_it_were_alone,_with_no_background_or_free_carriers,_as_a_point_charge_in_the_film's_calculated_static_permittivity_eV": -0.23, "mean_seconds_for_one_hole_on_16_vCPUs,_with_the_last_two_starting_from_r²SCAN's_orbitals": {"the start in PBEsol": 234, "r²SCAN": 317, "LAK": 430, "HSE06": 2305}, "run_times": ["r²SCAN ground state, with core levels and field gradients, in VASP, 2 runs (154 to 155 atoms): 355 to 400 s each on 16 vCPUs (AMD EPYC, Intel Xeon).", "single points with a core hole in r²SCAN, then LAK, then HSE06, in VASP, 2 runs (155 atoms): 2,857 to 3,717 s each on 16 vCPUs (AMD EPYC, Intel Xeon).", "LAK ground state, with core levels and field gradients, in VASP (155 atoms): 417 s on 16 vCPUs (Intel Xeon).", "HSE06 ground state, with core levels and field gradients, in VASP (155 atoms): 3,003 s on 16 vCPUs (AMD EPYC)."]}